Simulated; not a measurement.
{"formula": "LuYN2", "space_group": "R-3m", "property": "orbital make-up of the electronic states", "method": {"name": "r²SCAN, with Löwdin's projections of the states", "program": "our DFT code", "known_error": "In our tests on 61 crystals, our DFT code and VASP agreed within 0.05 eV on a centre and 1 point on a share nine times in ten, but another choice of orbitals often changes a share by 10 to 60% of itself, and typically moves a centre by 0.1 eV, or by 0.3 for an early metal's d and 0.7 for a metal's p."}, "notes": ["Our DFT code projects the states on free atoms' orbitals, made orthogonal by Löwdin's method, and our own script averages over energy, so counts and shares are approximate.", "A shell's centre is the mean energy of the middle 80% of its filled states, over all its element's atoms, and its marks are the means around their 10% and 90% points. Its count includes its share of the bonds, so a formally empty shell has one too.", "What a shell has below the lowest energy that is counted, as in the 2s bands of N, O and F, is left out, so its count can be short.", "Energies are from the valence-band top, and states are counted down to −12 eV. A shell may have gaps between its marks, so its centre is a mean and needn't be a level. Weight in a distant band can pull a mark far out, and the centre too.", "The shares of the highest filled and the lowest empty state are means over any states that are degenerate with them. Those within 0.3 eV can differ, since a flatter band nearby can outweigh that state.", "The rest of the states lies in shells that aren't named, such as most elements' outer s, or in no orbital, as between the atoms. Most metals' empty p shells aren't projected on, so their neighbours' counts and shares take in part of that weight.", "The d shells of Lu and Y are wide enough to take in part of the neighbours' states, so their weight in the filled states can be too high.", "r²SCAN puts Lu's filled 4f levels too high, so their centre is too shallow, and their share of the highest filled states can be too high.", "These states are calculated without spin–orbit coupling, which would split Lu 4f."], "caution": "The crystal's structure or ground state is in some doubt; see the notes after the results.", "structure": {"cell": {"a": 3.405, "c": 16.688}, "sites": [["Lu", "3a", 0, 0, 0], ["Y", "3b", 0, 0, 0.5], ["N", "6c", 0, 0, 0.2521]], "relaxed_in": "r²SCAN", "starting_structure": "a calculated one from the Alexandria database"}, "values": {"filled_shells": {"Lu 5d": {"electrons_per_atom": 1.4, "centre_eV": -2.32, "lower_mark_eV": -3.8, "upper_mark_eV": -1.3}, "Lu 4f": {"electrons_per_atom": 14.0, "centre_eV": -3.14, "lower_mark_eV": -3.3, "upper_mark_eV": -2.9}, "Y 4d": {"electrons_per_atom": 1.4, "centre_eV": -2.3, "lower_mark_eV": -3.8, "upper_mark_eV": -1.2}, "N 2p": {"electrons_per_atom": 4.2, "centre_eV": -2.14, "lower_mark_eV": -3.6, "upper_mark_eV": -1.0}}, "shares_within_0.3_eV_of_the_valence_band_top_percent": {"N 2p": 86, "Lu 4f": 6, "Y 4d": 3, "Lu 5d": 2, "the rest": 3}, "shares_within_0.3_eV_of_the_conduction_band_bottom_percent": {"Y 4d": 49, "Lu 5d": 42, "N 2p": 8, "the rest": 1}, "shares_of_the_highest_filled_state_percent": {"N 2p": 92, "Lu 4f": 6, "the rest": 3}, "shares_of_the_lowest_empty_state_percent": {"Y 4d": 53, "Lu 5d": 47}}, "ground_state": {"method": "r²SCAN", "program": "our DFT code", "energy_above_hull_meV_per_atom": 8, "magnetic_order": "none"}, "notes_on_the_results": {"notes": ["The remaining notes are on the crystal's structure and ground state.", "In r²SCAN, a gap as narrow as this crystal's is often half the real one, or less."]}, "run_times": {"this_property": ["Our DFT code, r²SCAN single point with density of states (4 atoms, 10×10×10 k-mesh, 19×19×19 k-mesh for the density of states): 43 s on 4 vCPUs (Intel Xeon)."]}}